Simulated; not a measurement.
{"formula": "NaCaAsO4", "space_group": "Pnma", "property": "surface energy and band edges", "of": {"face": "(1 1 0)", "termination": "2 O, with AsO at 0.78 Å beneath it as cut"}, "method": {"name": "r²SCAN on a slab, with HSE06 for the band edges that are marked so", "program": "dft", "known_error": "In our tests on ten faces, ionisation energies were on average 0.4 eV off in HSE06 and 0.8 in r²SCAN, and up to 1.1 and 1.7 too low (MgO), and seven faces' affinities 0.3 and 0.4 eV off on average, and up to 0.9 and 1.2; the surface energy is untested."}, "notes": ["The band edges are the crystal's own, and leave out the face's states in the gap.", "The cut isn't flat, but goes round some atoms.", "The cut breaks 8.7 Ca–O (2.30 to 2.33 Å) and 8.7 Na–O (2.37 to 2.48 Å) bonds per nm², for the two new faces together.", "The slab is bare and stoichiometric. A learned potential (PET-OMat) chose its cut and starting positions, from which r²SCAN relaxed it, with its middle held. A reconstruction may have been missed.", "The remaining notes are on the crystal's structure and ground state.", "The gap in r²SCAN is typically 20 to 30% too narrow, by our tests."], "caution": "Some of these results are doubtful; see the notes after them.", "structure": {"cell": {"a": 11.475, "b": 6.64, "c": 5.22}, "sites": [["Na", "4a", 0, 0, 0], ["Ca", "4c", 0.2198, 0.25, 0.4934], ["As", "4c", 0.4028, 0.25, 0.9307], ["O", "4c", 0.0399, 0.25, 0.6868], ["O", "4c", 0.397, 0.25, 0.2522], ["O", "8d", 0.1673, 0.5503, 0.2943]], "relaxed_in": "r²SCAN", "starting_structure": "a measured one from the Crystallography Open Database", "slab": {"atoms": 84, "thickness_A": 17.2, "surface_cell": {"a": 5.22, "b": 13.26, "gamma": 90.0}}}, "values": {"surface_energy_J_per_m2": 1.04, "ionisation_energy_eV": 7.52, "electron_affinity_eV": 3.0, "ionisation_energy_hse06_eV": 8.39, "electron_affinity_hse06_eV": 2.68, "gap_at_face_eV": 2.75, "filled_surface_states_above_valence_top_eV": 1.6, "empty_surface_states_below_conduction_bottom_eV": 0.18, "tensile_surface_stress_averaged_over_directions_N_per_m": -0.6, "outer_atoms_move_out_from_slab_middle_A": {"O": {"least": -0.74, "greatest": 0.36}}}, "ground_state": {"method": "r²SCAN", "program": "dft", "energy_above_hull_meV_per_atom": 0, "magnetic_order": "none"}, "notes_on_the_results": {"notes": ["Relaxing moves O atoms by up to 1.2 Å, so the values are of a face that has rearranged, and may no longer end as it was cut.", "Another cut of this face, which the learned potential puts about as low or lower, wasn't calculated to the end or failed a check.", "The remaining notes are on the crystal's structure and ground state.", "Learned potentials relaxed some other structures of this formula and put them higher, and DFT didn't calculate them, so one may still be lower."]}, "run_times": {"this_property": ["The learned potential PET-OMat, first guess at the structure, which DFT may not use (28 atoms): 8 s on 4 vCPUs (Intel Xeon).", "The learned potential PET-OMat, screening and relaxations of candidate slabs, 3 runs (at most 128 atoms): from 1.7 min (1 face) to 14 min (13 faces) on 16 vCPUs, summing to 20 min.", "r²SCAN relaxation in a fixed cell, 7 runs (cell with vacuum): from 18 s (28 atoms, 12 k-points, 6 steps) to 90 s (84 atoms, 8 k-points, 7 steps) on 16 vCPUs, summing to 5.7 min.", "r²SCAN single point, 8 runs (cell with vacuum): from 16 s (56 atoms, 6 k-points) to 64 s (56 atoms, 8 k-points) on 16 vCPUs, summing to 5.5 min.", "r²SCAN single point, 6 runs: from 18 s (28 atoms, 32 k-points) to 47 s (28 atoms, 6 k-points, cell with vacuum) on 4 vCPUs, summing to 2.6 min.", "r²SCAN single point with band energies, 3 runs (cell with vacuum): from 46 s (56 atoms, 16 k-points, bands at 22 k-points) to 3.1 min (84 atoms, 8 k-points, bands at 18 k-points) on 16 vCPUs, summing to 5.8 min.", "r²SCAN single point with band energies, 2 runs (28 atoms, bands at 1 k-point): 9 s (18 k-points) and 10 s (16 k-points) on 4 vCPUs (AMD EPYC).", "HSE06 single point with band energies (28 atoms, 18 k-points, bands at 2 k-points): 28 s on 16 vCPUs (AMD EPYC).", "HSE06 single point, 3 runs (cell with vacuum): from 42 s (28 atoms, 6 k-points) to 84 s (56 atoms, 6 k-points) on 16 vCPUs, summing to 3.3 min.", "Together these used 11 vCPU-hours.", "These runs were for 4 cuts of its faces together."]}}